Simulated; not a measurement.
{"formula": "Ca2TiRuO6", "space_group": "P2_1/c", "property": "Bader charges", "method": {"name": "r²SCAN, with Bader's analysis of the density", "program": "our DFT code", "known_error": "In our tests on over 100 crystals, our DFT code's and VASP's mean charges of an element differed by 0.01 e in the median, and by about 0.3 e at most, in perchlorates, where our DFT code's match a calculation with all the electrons."}, "notes": ["A Bader charge is not an oxidation state: in a salt it's usually smaller, and in an alloy it also counts how the atoms share the space.", "Our own script averages the atoms' charges, and gives any maximum of the density on a bond between two like atoms of a non-metal or metalloid to those atoms.", "Electrons between the atoms, as in an electride, count as an atom's unless the density has a maximum there.", "The remaining notes are on the crystal's structure and ground state.", "Without a U, r²SCAN can turn an insulating oxide or halide with moments into a metal.", "r²SCAN can give a metal moments that are too large, or that the real one lacks, and can choose the wrong order."], "caution": "The crystal's structure or ground state is in some doubt; see the notes after the results.", "values": {"mean_charges_e": {"Ca": 1.61, "Ti": 2.29, "Ru": 1.88, "O": -1.23}, "mean_basin_volumes_Å3": {"Ca": 11.3, "Ti": 6.8, "Ru": 10.3, "O": 12.1}}, "structure": {"cell": {"a": 5.37, "b": 5.474, "c": 9.335, "beta": 125}, "sites": [["Ca", "4e", 0.2607, 0.048, 0.7505], ["Ti", "2a", 0, 0, 0], ["Ru", "2d", 0.5, 0, 0.5], ["O", "4e", 0.1682, 0.0189, 0.2482], ["O", "4e", 0.2454, 0.7095, 0.0419], ["O", "4e", 0.3348, 0.206, 0.0416]], "relaxed_in": "r²SCAN", "starting_structure": "a calculated one from the Materials Project"}, "ground_state": {"method": "r²SCAN", "program": "our DFT code", "energy_above_hull_meV_per_atom": 5, "magnetic_order": "ferromagnetic"}, "notes_on_the_results": {"notes": ["The remaining notes are on the crystal's structure and ground state.", "The gap depends on the magnetic order: on the k-points of the final runs in r²SCAN, an order with opposed spins at +18.8 meV per Ru has a gap of about 0.4 eV, where the given order has none.", "The ground state leaves out spin–orbit coupling, which is strong on Ru, and can change or remove the moments, and with them the order and any gap."]}, "run_times": {"this_property": ["Our DFT code, r²SCAN single point with Bader charges (20 atoms, 392 k-points, spin-polarised): 59 s on 16 vCPUs (AMD EPYC)."]}}